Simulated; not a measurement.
{"formula": "La4B4Br5", "space_group": "C2/m", "property": "orbital make-up of the electronic states", "method": {"name": "r²SCAN+rVV10, with Löwdin's projections of the states", "program": "our DFT code", "known_error": "In our tests on 61 crystals, our DFT code and VASP agreed within 0.05 eV on a centre and 1 point on a share nine times in ten, but another choice of orbitals often changes a share by 10 to 60% of itself, and typically moves a centre by 0.1 eV, or by 0.3 for an early metal's d and 0.7 for a metal's p."}, "notes": ["Our DFT code projects the states on free atoms' orbitals, made orthogonal by Löwdin's method, and our own script averages over energy, so counts and shares are approximate.", "A shell's centre is the mean energy of the middle 80% of its filled states, over all its element's atoms, and its marks are the means around their 10% and 90% points. Its count includes its share of the bonds, so a formally empty shell has one too.", "Energies are from the Fermi level, and states are counted down to −12 eV, or −17 for La 5d, B 2p and Br 4p. A shell may have gaps between its marks, so its centre is a mean and needn't be a level. Weight in a distant band can pull a mark far out, and the centre too.", "Densities of states are of both spins, and are converged to about 5%, except beside narrow peaks and in dips. Those at the Fermi level are averaged over about 0.1 eV, so beside a steep edge they take in its tail.", "The rest of the states lies in shells that aren't named, such as most elements' outer s, or in no orbital, as between the atoms. Most metals' empty p shells aren't projected on, so their neighbours' counts and shares take in part of that weight.", "The d shell of La is wide enough to take in part of the neighbours' states, so its weight in the filled states and at the Fermi level can be too high.", "The f shell of La is empty in the free atom, so its count is mixed in from other states, and its weight in the filled states and at the Fermi level depends much on the projection.", "These states are calculated without spin–orbit coupling, which would split Br 4p."], "structure": {"cell": {"a": 18.247, "b": 4.296, "c": 19.122, "beta": 117.77}, "sites": [["La", "4i", 0.1157, 0, 0.3014], ["La", "4i", 0.1581, 0, 0.583], ["La", "4i", 0.3411, 0, 0.2248], ["La", "4i", 0.3722, 0, 0.8768], ["B", "4i", 0.1918, 0, 0.2136], ["B", "4i", 0.2734, 0, 0.3256], ["B", "8j", 0.233, 0.3154, 0.2702], ["Br", "2a", 0, 0, 0], ["Br", "2d", 0, 0.5, 0.5], ["Br", "4i", 0.0401, 0, 0.6666], ["Br", "4i", 0.22, 0, 0.9061], ["Br", "4i", 0.3332, 0, 0.5666], ["Br", "4i", 0.4955, 0, 0.1832]], "relaxed_in": "r²SCAN+rVV10", "starting_structure": "a measured one from the Crystallography Open Database"}, "values": {"filled_shells": {"La 5d": {"electrons_per_atom": 1.8, "centre_eV": -3.66, "lower_mark_eV": -7.5, "upper_mark_eV": -0.9}, "La 4f": {"electrons_per_atom": 0.2, "centre_eV": -2.91, "lower_mark_eV": -5.8, "upper_mark_eV": -0.6}, "B 2p": {"electrons_per_atom": 2.4, "centre_eV": -3.78, "lower_mark_eV": null, "upper_mark_eV": -1.2}, "Br 4p": {"electrons_per_atom": 5.3, "centre_eV": -5.23, "lower_mark_eV": -6.2, "upper_mark_eV": -4.2}}, "states_at_the_fermi_level_per_eV_per_atom": 0.053, "mean_states_per_eV_per_atom_in_ranges_from_the_fermi_level": {"−1.5 to 0 eV": 0.21, "−0.3 to 0 eV": 0.083, "0 to 0.3 eV": 0.083, "0 to 1.5 eV": 0.65}, "shares_at_the_fermi_level_percent": {"La 5d": 49, "B 2p": 30, "La 4f": 14, "Br 4p": 3, "the rest": 4}, "states_at_the_fermi_level_per_eV_per_atom_of_its_element": {"La 5d": 0.084, "La 4f": 0.023, "B 2p": 0.052, "Br 4p": 0.004}}, "ground_state": {"method": "r²SCAN+rVV10", "program": "our DFT code", "energy_above_hull_meV_per_atom": 0, "magnetic_order": "none"}, "notes_on_the_results": {"notes": ["Part of B 2p lies far down, among the s bands, which pull its lower mark down to −8.8 eV, so that isn't given as a value.", "Within 1.5 eV of the Fermi level the density of states, per eV and atom and averaged over about 0.1 eV, is highest (2.93) at the upper end of that range. Within 1.5 eV of the Fermi level it is lowest (0.045) at +0.05 eV."]}, "run_times": {"this_property": ["Our DFT code, r²SCAN+rVV10 single point with density of states (26 atoms, 9×9×9 k-mesh, 16×16×16 k-mesh for the density of states): 14 min on 16 vCPUs (AMD EPYC)."]}}